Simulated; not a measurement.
{"property": "segregation of a dopant, solute or vacancy to a planar fault", "host": "Rh", "host_structure": "fcc", "fault": "coherent twin boundary on (1 1 1)", "guest": "Sc on a site of Rh", "series": ["Guests on sites of Rh at the coherent twin boundary on (1 1 1) in fcc Rh"], "definition": "A segregation energy is that of the cell with the guest at a site, less that with it at the reference, 8.8 Å from the fault's middle. A negative one means that the fault binds the guest.", "method": "r²SCAN, with plane waves and PAW, in a fixed periodic cell of 192 sites, in which the faults lie 18 Å apart and the guest 9.3 Å from its images. The learned potential PET-MAD, which knows no charge, relaxed 15 starts, with the guest or its neighbours pushed off each site. r²SCAN relaxed every atom, from each ideal site, keeping each start's symmetry. The plane waves faded out smoothly about a cutoff of 450 eV, with Gaussian smearing of 0.2 eV, and energies are taken to zero width. It was relaxed on 4×4×1 k-points, and its energy is on 7×7×2. The DFT code's search for lower electronic states ran on each final structure, on the coarser mesh, and included magnetic ones. PBEsol and RPBE repeated the main sites as single points on r²SCAN's structures, at 360 and 360 eV. The structures were scaled by 0.995 for PBEsol and 1.014 for RPBE, which brings the pure host to that functional's own volume. There is no spin–orbit coupling, and no vibration or temperature. Neighbours are listed out to 3.28 Å, or to 1.22 times the nearest one's distance if that is more.", "known_errors": "No segregation energy has been checked directly. The changes that they imply in an intrinsic fault's energy missed their check against four measured alloys of Cu and Ag, with 5 to 10% of solute: all fell, as measured, but the median error was 75% (8 mJ/m²), and the three of Cu fell too far. Wider or longer cells, or denser k-meshes, moved the energies of ten substitutional solutes in nonmagnetic elemental metals by 0.005 eV (5%) on average, and at most by 0.02. Larger cells weren't tried in compounds. A search with three times the starts and no symmetry changed one of 13 cases drawn at random, none of them an interstitial, by over 0.01 eV. That was Ni in TiN, by 0.06, which can leave its site in several directions. A metal's expansion is an estimate, corrected by the finer mesh's stress and a guessed stiffness, and can differ by 0.05 Å from its relaxed structure's.", "segregation_energy_on_the_site_nearest_the_fault's_middle_eV": {"r2SCAN": -0.064, "PBEsol": -0.071, "RPBE": -0.06}, "agreement": "The methods agree on the sign. They span 0.011, or 17% of their mean size.", "lowest_site_near_the_fault": {"height_ang": -2.2, "segregation_energy_eV": {"r2SCAN": -0.132, "PBEsol": -0.115, "RPBE": -0.106}}, "sites": [{"height_ang": 0.0, "segregation_energy_eV": {"r2SCAN": -0.064, "PBEsol": -0.071, "RPBE": -0.06}, "r2SCAN": {"without_the_guest": {"stacking": "hexagonal", "neighbours_ang": "6 Rh at 2.688, 6 Rh at 2.693", "bader_charge_e": -0.01}, "neighbours_ang": "12 Rh at 2.710", "move_off_the_site_ang": 0.0, "bader_charge_e": 1.56, "segregation_on_the_coarser_mesh_eV": -0.061}}, {"height_ang": -2.2, "segregation_energy_eV": {"r2SCAN": -0.132, "PBEsol": -0.115, "RPBE": -0.106}, "r2SCAN": {"without_the_guest": {"stacking": "cubic", "neighbours_ang": "3 Rh at 2.682, 6 Rh at 2.688, 3 Rh at 2.693", "bader_charge_e": 0.01}, "neighbours_ang": "6 Rh at 2.699, 3 Rh at 2.706, 3 Rh at 2.738", "move_off_the_site_ang": 0.03, "bader_charge_e": 1.57, "segregation_on_the_coarser_mesh_eV": -0.149}}, {"height_ang": -4.39, "segregation_energy_eV": {"r2SCAN": 0.013}, "r2SCAN": {"without_the_guest": {"stacking": "cubic", "neighbours_ang": "3 Rh at 2.682, 9 Rh at 2.688", "bader_charge_e": 0.0}, "neighbours_ang": "6 Rh at 2.701, 6 Rh at 2.714", "move_off_the_site_ang": 0.01, "bader_charge_e": 1.57, "segregation_on_the_coarser_mesh_eV": 0.008}}, {"height_ang": -6.58, "segregation_energy_eV": {"r2SCAN": 0.014}, "r2SCAN": {"without_the_guest": {"stacking": "cubic", "neighbours_ang": "12 Rh at 2.688", "bader_charge_e": 0.0}, "neighbours_ang": "6 Rh at 2.701, 6 Rh at 2.720", "move_off_the_site_ang": 0.0, "bader_charge_e": 1.57, "segregation_on_the_coarser_mesh_eV": 0.004}}, {"height_ang": -8.78, "role": "the reference", "stands_at_eV": 0.0, "r2SCAN": {"without_the_guest": {"stacking": "cubic", "neighbours_ang": "12 Rh at 2.688", "bader_charge_e": 0.0}, "neighbours_ang": "6 Rh at 2.701, 6 Rh at 2.719", "move_off_the_site_ang": 0.0, "bader_charge_e": 1.57}}], "change_in_the_fault's_energy_for_each_percent_of_those_sites_mJ_per_m2": {"about": "It's an estimate for dilute guests spread at random, with no segregation. One part sums the energies on the 5 atomic planes of Rh nearest the fault, and is uncertain by about 1.8, from the reference alone. The other is from the fault's own stress, as each per cent changes the lattice by +0.098%, taken as alike along all axes.", "r2SCAN": -8.4, "its_parts": {"from_the_sites": -7.7, "from_the_lattice": -0.7}}, "relaxation_volume_at_the_reference_from_the_cell's_pressure_r2SCAN_ang3": 4.0, "clean_fault_r2SCAN": {"energy_mJ_per_m2": 118, "expansion_along_the_normal_ang": 0.0, "volume_for_each_site_ang3": 13.73}, "perfect_crystal_r2SCAN": {"space_group": "Fm-3m (225)", "unstrained_cell_to_which_the_indices_refer": {"a_ang": 3.801, "b_ang": 3.801, "c_ang": 3.801, "alpha": 90.0, "beta": 90.0, "gamma": 90.0}, "bulk_modulus_at_fixed_shape_and_sites_GPa": 281}, "structures_r2SCAN": {"about": "The atoms are those nearest the guest, in Å from it, with z along the fault's normal.", "cell_ang": [[8.063, -4.655, 0.0], [0.0, 9.311, 0.0], [0.0, 0.0, 35.118]], "at_a_height_of_0.0_ang": ["Sc 0.000 0.000 0.000", "Rh 1.354 2.347 0.000", "Rh 2.710 -0.001 0.000", "Rh -1.356 -2.346 0.000", "Rh 1.356 -2.346 0.000", "Rh -2.710 -0.001 0.000", "Rh -1.354 2.347 0.000", "Rh -1.354 0.782 -2.214", "Rh -1.354 0.782 2.214", "Rh 0.000 -1.564 -2.214", "Rh 0.000 -1.564 2.214", "Rh 1.354 0.782 -2.214", "Rh 1.354 0.782 2.214", "Rh -2.679 -1.546 -2.197", "Rh -2.679 -1.546 2.197", "Rh 2.679 -1.546 -2.197", "Rh 2.679 -1.546 2.197", "Rh 0.000 3.093 -2.197", "Rh 0.000 3.093 2.197", "Rh -4.031 -2.327 0.000", "Rh 0.000 4.654 0.000", "Rh 4.031 -2.327 0.000", "Rh -1.343 -0.775 -4.392", "Rh -1.343 -0.775 4.392", "Rh 0.000 1.551 -4.392", "Rh 0.000 1.551 4.392", "Rh 1.343 -0.775 -4.392", "Rh 1.343 -0.775 4.392", "Rh -2.690 3.103 -2.206", "Rh -2.690 3.103 2.206"], "at_the_reference": ["Sc 0.000 0.000 0.000", "Rh 1.351 2.340 0.000", "Rh 2.701 0.000 0.000", "Rh -1.351 -2.340 0.000", "Rh 1.351 -2.340 0.000", "Rh -2.701 0.000 0.000", "Rh -1.351 2.340 0.000", "Rh 1.356 0.783 -2.223", "Rh -1.356 -0.783 2.223", "Rh 1.356 -0.783 2.223", "Rh 0.000 -1.566 -2.223", "Rh 0.000 1.566 2.223", "Rh -1.356 0.783 -2.223", "Rh 2.678 1.546 2.190", "Rh -2.678 -1.546 -2.190", "Rh 0.000 -3.093 2.190", "Rh 2.678 -1.546 -2.190", "Rh -2.678 1.546 2.190", "Rh 0.000 3.093 -2.190", "Rh 4.032 2.328 0.000", "Rh 0.000 4.655 0.000", "Rh 4.032 -2.328 0.000", "Rh 2.692 -3.104 2.200", "Rh 1.342 -3.883 -2.200", "Rh -1.342 3.883 2.200", "Rh -2.692 3.104 -2.200", "Rh 1.343 0.776 4.400", "Rh -1.343 -0.776 -4.400", "Rh 0.000 -1.551 4.400", "Rh 1.343 -0.776 -4.400"]}, "run_times": ["r²SCAN relaxation of the perfect crystal, in the DFT code (1 atoms): 13 s on 8 vCPUs (AMD EPYC).", "r²SCAN relaxation of a fault, with single points of it and of the perfect crystal, in the DFT code (16 atoms): 461 s on 16 vCPUs (AMD EPYC).", "a search of a guest's sites and forms on the learned potential PET-MAD (192 atoms): 64 s on 16 vCPUs (Intel Xeon).", "r²SCAN runs of the wide cell without a guest, in the DFT code, 2 runs (192 atoms): 111 to 958 s each on 16 vCPUs (AMD EPYC).", "r²SCAN relaxation and single point of a guest at one site, in the DFT code, 5 runs (192 atoms): 1,188 to 5,092 s each on 32 vCPUs (AMD EPYC, Intel Xeon).", "PBEsol search for the perfect crystal's volume, in the DFT code (1 atoms): 7 s on 8 vCPUs (AMD EPYC).", "PBEsol single points on r²SCAN's structures, in the DFT code, 3 runs (192 atoms): 1,081 to 1,958 s each on 16 vCPUs (AMD EPYC 9755, Intel Xeon).", "RPBE search for the perfect crystal's volume, in the DFT code (1 atoms): 8 s on 8 vCPUs (AMD EPYC).", "RPBE single points on r²SCAN's structures, in the DFT code, 3 runs (192 atoms): 1,428 to 2,708 s each on 16 vCPUs (AMD EPYC 9755, Intel Xeon 6975P-C, Intel Xeon Platinum 8488C)."]}